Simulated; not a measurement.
{"material": "Ca(111) on C-ended W₂C(110) (ζ-Fe₂N structure)", "family": "metal films on conducting carbides and nitrides", "design": {"metal": "Ca(111)", "substrate": "W2C(110):C"}, "interface": "Ca(111) on C-ended W₂C(110) (ζ-Fe₂N structure)", "metal_structure": "fcc", "model": "A clean film on a clean face, at 0 K. It is strained to a common cell with at least six of its atoms to a layer, and never to a smaller one or a multiple of that, even where the two lattices match, so it usually meets the face at many different sites. The work of adhesion is the work to part them, or twice the metal's surface energy if that is less. The contact angle follows from it by the Young–Dupré equation.", "method": "r²SCAN+rVV10 with PAW at 450 eV, in the DFT code. The learned potential PET-MAD searched for the face's reconstruction and the film's placing, and DFT relaxed the lowest that it found, with the ceramic's lower half held and the film's outer layers rigid. There is no dipole correction. Each material's crystal and surface energy, and an insulator's band edges, were calculated once beforehand, and aren't among this design's timed runs.", "check_against_measurements": {"summary": "The work of adhesion was compared with published wetting, mostly read at second hand (Samsonov 1980, Xiao 1996, Nicholas 1998, Frage 2002, and others). Nearly all is of liquid drops, whose works were divided by 0.78, the median ratio of the liquids' measured tensions to the calculated surface energies. Only six pairs on these crystals were scored, too few for a verdict. Changes between Ag, Cu, Co and Ni on TiN were 0.89 J/m² off, against 1.68 for predicting none. The one change of substrate was 2.7 J/m² off, against a single doubtful angle for Co on ZrN, so the least change is supported only for a change of metal. On TiN and TiC, Ag, Cu, Co and Sn came out 0.5 to 1.2 J/m² too high. Pairs that reacted in the laboratory or were disputed were left out, though some are allowed here, such as Co on TiC. The angle was not scored, and the height is unchecked. Those six are all on the rock salt structure. Two that were found later, Cu on Mo₂C and Ag on Ti₂SnC, were missed by 0.1 and 0.2 J/m². The second was calculated to wet fully, so its value is just twice silver's surface energy. The other structures are unchecked, as are films of Sb, Bi and compounds.", "properties": {"work of adhesion": {"bar": "missed, with an error in a change of 1.30 J/m² where at most 0.45 was allowed, on 4 independent changes where 8 were needed", "least_change_taken_as_resolved": "1.5 J/m²"}}}, "warnings": ["This face's ending names its highest atoms, or an ionic crystal's highest cation, which needn't make up its whole outer plane.", "To fit the cell, the film is strained by over 7% in one direction, far more than a thick film would hold. The work to part is that strained film's, while the metal's surface energy, which sets the contact angle and caps the work of adhesion, is the unstrained one."], "caution": "Some of these results are doubtful; see the notes after them.", "work_of_adhesion_J_per_m2": 1.12, "work_to_part_J_per_m2": 2.72, "work_to_part_before_sides_relax_J_per_m2": 3.3, "work_to_part_by_PET_MAD_J_per_m2": 2.44, "given_back_as_sides_relax_J_per_m2": {"film": 0.42, "ceramic": 0.15}, "contact_angle_degrees": 0, "metal_surface_energy_J_per_m2": 0.56, "ceramic_surface_energy_mean_of_both_faces_J_per_m2": 3.34, "first_layer_above_highest_ceramic_atom_angstrom": 1.7, "first_layer_to_nearest_ceramic_atom": {"Ca–W": {"least_angstrom": 3.07, "mean_angstrom": 3.17, "film_atoms": 6, "film_atoms_near_the_least": 6, "near_means_within_angstrom": 0.35}, "Ca–C": {"least_angstrom": 2.4, "mean_angstrom": 2.45, "film_atoms": 6, "film_atoms_near_the_least": 6, "near_means_within_angstrom": 0.35}}, "in_the_top_angstrom_of_a_cell_of_the_bare_face": "4 C and 2 W", "area_angstrom2": 79.8, "film_principal_strains": [0.0998, -0.0929], "angle_as_laid_between_film_shortest_in_plane_bond_and_face_shortest_repeat_degrees": 20.3, "k_mesh": [3, 3, 1], "crystals": ["W₂C is indexed in Pbcn, with a = 4.710 Å, b = 6.064 Å, c = 5.195 Å, as DFT relaxed it. It started from the Materials Project's entry mp-2034, which PET-MAD relaxed first."], "structure_relaxed_by_PET_MAD": {"cell_angstrom": [[7.679, 0.0, 0.0], [0.0, 10.39, 0.0], [0.0, 0.0, 32.859]], "elements": ["W", "W", "W", "W", "C", "C", "C", "C", "C", "C", "C", "C", "W", "W", "W", "W", "W", "W", "W", "W", "W", "W", "W", "W", "W", "W", "W", "W", "C", "C", "C", "C", "C", "C", "C", "C", "W", "W", "W", "W", "W", "W", "W", "W", "W", "W", "W", "W", "W", "W", "W", "W", "C", "C", "C", "C", "C", "C", "C", "C", "W", "W", "W", "W", "W", "W", "W", "W", "W", "W", "W", "W", "Ca", "Ca", "Ca", "Ca", "Ca", "Ca", "Ca", "Ca", "Ca", "Ca", "Ca", "Ca", "Ca", "Ca", "Ca", "Ca", "Ca", "Ca", "Ca", "Ca", "Ca", "Ca", "Ca", "Ca"], "positions_angstrom": [[2.91, 3.136, 15.418], [2.957, 8.322, 15.594], [6.748, 4.662, 15.42], [6.794, 9.87, 15.596], [1.063, 4.05, 15.809], [1.033, 9.071, 15.815], [4.899, 3.75, 15.801], [4.872, 9.117, 15.813], [3.641, 1.294, 14.847], [3.647, 6.502, 14.882], [7.488, 1.3, 14.892], [7.482, 6.504, 14.844], [1.732, 0.432, 14.719], [1.727, 5.653, 14.59], [5.567, 2.141, 14.598], [5.574, 7.364, 14.717], [4.371, 4.817, 13.869], [4.393, 10.006, 13.887], [0.531, 2.982, 13.874], [0.551, 8.182, 13.886], [3.205, 2.183, 12.886], [3.217, 7.393, 12.914], [7.057, 0.404, 12.916], [7.043, 5.612, 12.885], [2.02, 4.788, 12.012], [2.021, 9.982, 12.046], [5.861, 3.006, 12.015], [5.862, 8.205, 12.046], [3.954, 3.919, 11.968], [3.953, 9.113, 11.985], [0.115, 3.876, 11.969], [0.114, 9.075, 11.986], [6.624, 1.292, 11.047], [6.626, 6.507, 11.029], [2.788, 1.289, 11.029], [2.786, 6.504, 11.045], [4.704, 0.428, 11.035], [4.702, 5.642, 11.045], [0.862, 2.152, 11.041], [0.863, 7.368, 11.031], [7.377, 4.774, 10.085], [7.377, 9.969, 10.085], [3.537, 3.019, 10.085], [3.537, 8.214, 10.085], [6.082, 2.163, 9.182], [6.082, 7.358, 9.182], [2.242, 0.434, 9.183], [2.242, 5.629, 9.183], [4.942, 4.869, 8.243], [4.942, 10.064, 8.243], [1.103, 2.923, 8.242], [1.103, 8.118, 8.242], [6.859, 3.91, 8.284], [6.859, 9.105, 8.284], [3.019, 3.883, 8.284], [3.019, 9.078, 8.284], [3.2, 1.137, 5.502], [3.2, 6.332, 5.502], [7.039, 1.46, 5.5], [7.039, 6.655, 5.5], [0.01, 0.428, 7.279], [0.01, 5.623, 7.279], [3.85, 2.17, 7.279], [3.85, 7.365, 7.279], [2.428, 4.724, 6.526], [2.428, 9.919, 6.526], [6.268, 3.07, 6.526], [6.268, 8.265, 6.526], [1.415, 2.124, 5.757], [1.415, 7.319, 5.757], [5.256, 0.473, 5.756], [5.256, 5.668, 5.756], [0.503, 6.73, 17.21], [4.003, 5.477, 17.222], [5.216, 8.524, 18.146], [0.178, 2.33, 17.252], [9.002, 9.644, 18.174], [4.302, 1.075, 17.231], [1.224, 4.201, 20.854], [5.066, 4.175, 20.917], [3.432, 7.554, 21.092], [2.678, 11.188, 21.124], [7.369, 7.569, 21.152], [6.468, 11.117, 20.925], [-0.099, 2.421, 24.156], [3.741, 2.421, 24.156], [2.461, 5.885, 24.156], [1.181, 9.348, 24.156], [6.3, 5.885, 24.156], [5.02, 9.348, 24.156], [0.754, 7.039, 27.359], [4.594, 7.039, 27.359], [3.314, 10.503, 27.359], [2.034, 3.576, 27.359], [7.154, 10.503, 27.359], [5.874, 3.576, 27.359]]}, "structure_relaxed_by_DFT": {"cell_angstrom": [[7.679, 0.0, 0.0], [0.0, 10.39, 0.0], [0.0, 0.0, 32.859]], "elements": ["W", "W", "W", "W", "C", "C", "C", "C", "C", "C", "C", "C", "W", "W", "W", "W", "W", "W", "W", "W", "W", "W", "W", "W", "W", "W", "W", "W", "C", "C", "C", "C", "C", "C", "C", "C", "W", "W", "W", "W", "W", "W", "W", "W", "W", "W", "W", "W", "W", "W", "W", "W", "C", "C", "C", "C", "C", "C", "C", "C", "W", "W", "W", "W", "W", "W", "W", "W", "W", "W", "W", "W", "Ca", "Ca", "Ca", "Ca", "Ca", "Ca", "Ca", "Ca", "Ca", "Ca", "Ca", "Ca", "Ca", "Ca", "Ca", "Ca", "Ca", "Ca", "Ca", "Ca", "Ca", "Ca", "Ca", "Ca"], "positions_angstrom": [[2.938, 3.136, 15.446], [3.011, 8.322, 15.576], [6.778, 4.658, 15.448], [6.85, 9.86, 15.581], [1.081, 4.038, 15.825], [1.076, 9.058, 15.834], [4.919, 3.76, 15.818], [4.913, 9.127, 15.824], [3.675, 1.306, 14.81], [3.669, 6.503, 14.87], [7.508, 1.289, 14.874], [7.513, 6.485, 14.802], [1.75, 0.415, 14.677], [1.75, 5.605, 14.557], [5.589, 2.186, 14.564], [5.59, 7.378, 14.674], [4.404, 4.81, 13.827], [4.426, 9.996, 13.85], [0.565, 2.983, 13.829], [0.586, 8.189, 13.853], [3.23, 2.174, 12.88], [3.263, 7.373, 12.906], [7.104, 0.42, 12.909], [7.069, 5.615, 12.88], [2.024, 4.776, 11.987], [2.033, 9.975, 12.012], [5.863, 3.015, 11.988], [5.873, 8.207, 12.012], [3.95, 3.914, 11.954], [3.958, 9.113, 11.967], [0.11, 3.876, 11.954], [0.119, 9.07, 11.968], [6.632, 1.287, 11.033], [6.632, 6.497, 11.019], [2.792, 1.296, 11.02], [2.793, 6.505, 11.032], [4.706, 0.435, 11.026], [4.703, 5.638, 11.035], [0.864, 2.154, 11.037], [0.867, 7.357, 11.026], [7.377, 4.774, 10.085], [7.377, 9.969, 10.085], [3.537, 3.019, 10.085], [3.537, 8.214, 10.085], [6.082, 2.163, 9.182], [6.082, 7.358, 9.182], [2.242, 0.434, 9.183], [2.242, 5.629, 9.183], [4.942, 4.869, 8.243], [4.942, 10.064, 8.243], [1.103, 2.923, 8.242], [1.103, 8.118, 8.242], [6.859, 3.91, 8.284], [6.859, 9.105, 8.284], [3.019, 3.883, 8.284], [3.019, 9.078, 8.284], [3.2, 1.137, 5.502], [3.2, 6.332, 5.502], [7.039, 1.46, 5.5], [7.039, 6.655, 5.5], [0.01, 0.428, 7.279], [0.01, 5.623, 7.279], [3.85, 2.17, 7.279], [3.85, 7.365, 7.279], [2.428, 4.724, 6.526], [2.428, 9.919, 6.526], [6.268, 3.07, 6.526], [6.268, 8.265, 6.526], [1.415, 2.124, 5.757], [1.415, 7.319, 5.757], [5.256, 0.473, 5.756], [5.256, 5.668, 5.756], [0.544, 6.731, 17.187], [4.032, 5.474, 17.245], [5.314, 8.518, 18.144], [0.221, 2.317, 17.254], [9.112, 9.634, 18.186], [4.369, 1.072, 17.215], [1.361, 4.123, 20.716], [5.216, 4.173, 20.839], [3.448, 7.525, 20.991], [2.858, 11.172, 21.06], [7.406, 7.494, 21.091], [6.627, 11.067, 20.835], [-0.086, 2.432, 24.097], [3.753, 2.432, 24.097], [2.473, 5.896, 24.097], [1.194, 9.359, 24.097], [6.313, 5.896, 24.097], [5.033, 9.359, 24.097], [0.767, 7.05, 27.301], [4.606, 7.05, 27.301], [3.326, 10.514, 27.301], [2.047, 3.587, 27.301], [7.166, 10.514, 27.301], [5.886, 3.587, 27.301]]}, "work_of_adhesion_is_capped": "The calculated work to part is larger than the metal's own work of cohesion, so the work of adhesion is the latter. The work to part is the interface's, and a margin of under about 0.1 J/m² doesn't settle which would break first.", "notes_on_the_results": {"warnings": ["The first layer's atoms have moved sideways against one another by 1.7 Å in rms, so that layer has turned or rearranged under the rest of the film, and the results are for that structure. In PET-MAD this placing takes 2.44 J/m² to part, against a median of 2.44 for all 16."]}, "run_times": ["search of a film's placings with PET-MAD (96 atoms): 52 s on 16 vCPUs (Intel Xeon).", "r²SCAN+rVV10 relaxation of a slab, 5 runs (24 to 96 atoms): 30 to 307 s each on 16 vCPUs (AMD EPYC)."]}